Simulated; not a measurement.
{"formula": "Ba3SrO4", "space_group": "Cmmm", "property": "orbital make-up of the electronic states", "method": {"name": "r²SCAN, with Löwdin's projections of the states", "program": "our DFT code", "known_error": "In our tests on 61 crystals, our DFT code and VASP agreed within 0.05 eV on a centre and 1 point on a share nine times in ten, but another choice of orbitals often changes a share by 10 to 60% of itself, and typically moves a centre by 0.1 eV, or by 0.3 for an early metal's d and 0.7 for a metal's p."}, "notes": ["Our DFT code projects the states on free atoms' orbitals, made orthogonal by Löwdin's method, and our own script averages over energy, so counts and shares are approximate.", "A shell's centre is the mean energy of the middle 80% of its filled states, over all its element's atoms, and its marks are the means around their 10% and 90% points. Its count includes its share of the bonds, so a formally empty shell has one too.", "What a shell has below the lowest energy that is counted, as in the 2s bands of N, O and F, is left out, so its count can be short.", "Energies are from the valence-band top, and states are counted down to −12 eV, or −17 for Ba 5p. A shell may have gaps between its marks, so its centre is a mean and needn't be a level. Weight in a distant band can pull a mark far out, and the centre too.", "The shares of the highest filled and the lowest empty state are means over any states that are degenerate with them. Those within 0.3 eV can differ, since a flatter band nearby can outweigh that state.", "The rest of the states lies in shells that aren't named, such as most elements' outer s, or in no orbital, as between the atoms. Most metals' empty p shells aren't projected on, so their neighbours' counts and shares take in part of that weight.", "The empty d shells of Ba and Sr are projected on for the shares, and not for the counts.", "The d shells of Ba and Sr are wide enough to take in part of the neighbours' states, so their weight in the filled states can be too high.", "These states are calculated without spin–orbit coupling, which would split Ba 5p.", "The remaining notes are on the crystal's structure and ground state.", "The gap in r²SCAN is typically 20 to 30% too narrow, by our tests."], "values": {"filled_shells": {"Ba 5p": {"electrons_per_atom": 5.9, "centre_eV": -11.04, "lower_mark_eV": -11.7, "upper_mark_eV": -10.4}, "O 2p": {"electrons_per_atom": 5.4, "centre_eV": -1.03, "lower_mark_eV": -1.7, "upper_mark_eV": -0.4}}, "shares_within_0.3_eV_of_the_valence_band_top_percent": {"O 2p": 86, "Ba 5d": 3, "Sr 4d": 1, "the rest": 9}, "shares_within_0.3_eV_of_the_conduction_band_bottom_percent": {"Ba 5d": 82, "Sr 4d": 16, "O 2p": 2, "the rest": 1}, "shares_of_the_highest_filled_state_percent": {"O 2p": 91, "the rest": 9}, "shares_of_the_lowest_empty_state_percent": {"Ba 5d": 84, "Sr 4d": 15, "O 2p": 1}}, "structure": {"cell": {"a": 7.718, "b": 10.904, "c": 3.853}, "sites": [["Ba", "2a", 0, 0, 0], ["Ba", "4f", 0.25, 0.25, 0.5], ["Sr", "2b", 0.5, 0, 0], ["O", "4h", 0.2595, 0, 0.5], ["O", "4i", 0, 0.2559, 0]], "relaxed_in": "r²SCAN", "starting_structure": "a calculated one from the Alexandria database"}, "ground_state": {"method": "r²SCAN", "program": "our DFT code", "energy_above_hull_meV_per_atom": 24, "magnetic_order": "none"}, "notes_on_the_results": {"notes": ["The highest energy at which Ba 5p holds most of the states is −10.44 eV, and the next band begins 8.15 eV above that."]}, "run_times": {"this_property": ["Our DFT code, r²SCAN single point with density of states, 2 runs (8 atoms, 112 k-points, 1,215-point k-mesh for the density of states): 8 to 9 s each on 16 vCPUs (AMD EPYC).", "Of these, the runs added for the analysis of the shells (methods run: r²SCAN) used 2.1 vCPU-minutes.", "Of these, the runs added for the analysis of the band edges (methods run: r²SCAN) used 2.4 vCPU-minutes.", "A calculation may also rest on runs that weren't added for it."]}}